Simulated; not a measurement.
{"formula": "CH6N2O3", "space_group": "Pbcn", "property": "band gap", "method": {"name": "HSE06, without phonons or spin–orbit coupling, but for the values that name the coupling", "program": "dft", "known_error": "In our tests on crystals of molecules or rare-gas atoms, HSE06's gap was 2 to 4.6 eV narrower than our G₀W₀'s and 3.8 narrower than one measured band gap, though 0.3 above one edge of absorption."}, "notes": ["HSE06's band edges were sought on its k-mesh, at points where the ground state's bands lie at or near their edges, and where its own levels pointed to a narrower gap. So a place that symmetry doesn't fix is usually taken from those bands, and is only rough.", "Coordinates of k are in the reciprocal axes of the conventional cell."], "values": {"band_gap_eV": 6.71, "gap_type": "indirect", "valence_top_at": "zone-boundary point k = (0.5, 0.5, 0)", "conduction_bottom_at": "near k = (0.17, 0.07, 0.31)", "least_direct_gap_eV": 6.96, "least_direct_gap_at": "near k = (0.33, 0, 0.33)", "band_gap_with_spin_orbit_eV": 6.71}, "structure": {"cell": {"a": 4.781, "b": 12.738, "c": 6.418}, "sites": [["C", "4c", 0, 0.1237, 0.25], ["H", "8d", 0.1944, 0.2569, 0.1431], ["H", "8d", 0.1689, 0.3626, 0.553], ["H", "8d", 0.2388, 0.4559, 0.1896], ["O", "4c", 0, 0.0241, 0.25], ["O", "8d", 0.0835, 0.405, 0.1559], ["N", "8d", 0.1857, 0.1774, 0.136]], "relaxed_in": "r²SCAN+rVV10", "starting_structure": "a measured one from the Crystallography Open Database"}, "ground_state": {"method": "r²SCAN+rVV10", "program": "dft", "energy_above_hull_meV_per_atom": 275, "band_gap_eV": 5.28, "magnetic_order": "none"}, "notes_on_the_results": {"notes": ["Spin–orbit coupling doesn't change the gap in r²SCAN on this structure, and so is taken not to change HSE06's.", "The remaining notes are on the crystal's structure and ground state.", "Its volume ends 6% smaller than in the measured structure from which it began. The calculation leaves out thermal and zero-point expansion."]}, "run_times": {"this_property": ["HSE06 single point with band energies (48 atoms, 18 k-points, bands at 8 k-points): 32 s on 16 vCPUs (Intel Xeon).", "r²SCAN single point (48 atoms, 24 k-points): 12 s on 4 vCPUs (Intel Xeon).", "r²SCAN single point (48 atoms, 96 k-points): 17 s on 16 vCPUs (Intel Xeon).", "r²SCAN single point with band energies, 5 runs (48 atoms, 24 k-points): from 6 s (bands at 10 k-points) to 81 s (bands at 37 k-points) on 16 vCPUs (Intel Xeon), summing to 2.0 min.", "r²SCAN+SOC single point with band energies (48 atoms, 24 k-points, with a search for the band edges over many further k-points): 35 s on 16 vCPUs (Intel Xeon).", "Together these used 55 vCPU-minutes.", "Of these, the runs added for a study of the band edges with spin–orbit coupling (methods run: r²SCAN, r²SCAN+SOC) used 47 vCPU-minutes.", "A calculation may also rest on runs that weren't added for it."]}}